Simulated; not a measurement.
{"formula": "ThHTeBr", "space_group": "R3m", "property": "Bader charges", "method": {"name": "r²SCAN+rVV10, with Bader's analysis of the density", "program": "our DFT code", "known_error": "In our tests on over 100 crystals, our DFT code's and VASP's mean charges of an element differed by 0.01 e in the median, and by about 0.3 e at most, in perchlorates, where our DFT code's match a calculation with all the electrons."}, "notes": ["A Bader charge is not an oxidation state: in a salt it's usually smaller, and in an alloy it also counts how the atoms share the space.", "Our own script averages the atoms' charges, and gives any maximum of the density on a bond between two like atoms of a non-metal or metalloid to those atoms.", "The values leave out spin–orbit coupling.", "The remaining notes are on the crystal's structure and ground state.", "The gap in r²SCAN+rVV10 is typically 20 to 30% too narrow, by our tests.", "With spin–orbit coupling a gap in r²SCAN+rVV10 is usually too narrow, so it needn't be nearer the real one than the gap without."], "values": {"mean_charges_e": {"Th": 2.14, "H": -0.61, "Te": -0.88, "Br": -0.66}, "mean_basin_volumes_Å3": {"Th": 21.2, "H": 7.7, "Te": 41.7, "Br": 34.7}}, "structure": {"cell": {"a": 4.112, "c": 21.594}, "sites": [["Th", "3a", 0, 0, 0], ["H", "3a", 0, 0, 0.3292], ["Te", "3a", 0, 0, 0.7598], ["Br", "3a", 0, 0, 0.5755]], "relaxed_in": "r²SCAN+rVV10", "starting_structure": "a calculated one from the Alexandria database"}, "ground_state": {"method": "r²SCAN+rVV10", "program": "our DFT code", "energy_above_hull_meV_per_atom": 0, "magnetic_order": "none"}, "run_times": {"this_property": ["Our DFT code, r²SCAN+rVV10 single point with Bader charges (4 atoms, 392 k-points): 7 s on 4 vCPUs (AMD EPYC)."]}}